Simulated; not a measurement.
{"material": "amorphous Hf₆₈Si₃₂ oxynitride with 22% N", "nominal_atomic_percent": {"Hf": 24.27, "N": 14.15, "O": 50.16, "Si": 11.42}, "how_its_cells_were_made": "The learned potential PET-MAD-S 1.6 cooled 6 melts of about 99 atoms (starting temperature 4200 to 4500 K) at 92 to 98 K/ps, with its pressure corrected to DFT's, to 45% of their starting temperature, and then to 300 K in a few ps. VASP, in r²SCAN+rVV10 without spin, then relaxed each glass's atoms and volume at 0 K. Springs kept the hot anions from pairing. So fast a quench leaves more disorder than a real glass has, and the composition may really crystallise or unmix.", "cell": "Number 6 of 6. One cell's values scatter about the glass's.", "atoms_in_the_cell": {"Hf": 24, "N": 14, "O": 51, "Si": 12}, "structure": {"method": "A learned potential's quench, last relaxed in r²SCAN+rVV10 by our DFT code.", "cubic_cell_side_angstrom": 10.916, "positions_angstrom": {"Hf": [[0.76, 1.62, 1.47], [9.68, 7.6, 7.62], [0.63, 1.91, 4.63], [3.92, 6.16, 2.16], [2.76, 6.98, 5.06], [7.17, 4.82, 8.34], [3.82, 3.32, 10.84], [1.57, 5.73, 8.56], [9.89, 4.65, 6.1], [9.48, 3.78, 2.74], [3.92, 9.45, 8.09], [10.15, 8.43, 4.54], [7.69, 10.25, 8.93], [9.19, 1.91, 10.11], [3.18, 8.62, 0.18], [4.6, 6.25, 9.62], [5.54, 0.76, 5.16], [6.92, 7.56, 0.48], [5.65, 3.44, 2.58], [0.23, 7.14, 1.97], [2.29, 9.91, 3.73], [5.22, 9.27, 2.9], [7.59, 6.48, 3.6], [2.14, 0.85, 9.4]], "N": [[4.37, 1.04, 6.82], [0.15, 4.07, 4.53], [1.96, 10.29, 8.0], [1.07, 8.17, 3.68], [5.8, 10.67, 8.6], [2.12, 2.31, 7.83], [9.4, 7.29, 3.12], [4.82, 7.33, 0.59], [0.16, 4.43, 7.82], [0.07, 5.1, 2.05], [3.41, 7.76, 9.13], [3.08, 4.91, 9.84], [9.85, 1.84, 3.32], [2.62, 5.94, 6.85]], "O": [[7.81, 8.73, 10.15], [5.86, 10.1, 1.13], [5.32, 5.47, 7.75], [3.32, 9.6, 1.96], [7.46, 0.63, 2.52], [10.24, 6.69, 5.9], [3.86, 4.11, 1.83], [10.06, 2.67, 0.79], [1.54, 2.97, 2.76], [6.38, 9.71, 4.86], [2.35, 5.55, 3.56], [0.98, 10.85, 0.1], [6.74, 6.28, 9.71], [0.2, 7.16, 8.82], [4.21, 1.89, 9.43], [10.76, 9.05, 6.63], [5.32, 8.46, 6.9], [2.56, 8.88, 5.89], [2.2, 2.2, 0.2], [4.54, 5.96, 5.23], [5.83, 5.47, 2.79], [9.29, 10.15, 4.0], [7.48, 0.91, 10.75], [7.37, 7.38, 5.35], [2.24, 7.1, 1.21], [4.2, 10.63, 4.06], [7.94, 9.03, 7.23], [1.09, 10.82, 5.33], [5.77, 4.27, 10.9], [8.16, 3.84, 9.97], [6.35, 2.54, 8.06], [2.56, 2.19, 5.1], [5.52, 2.46, 4.2], [8.5, 1.22, 8.23], [0.06, 1.94, 9.16], [8.52, 5.97, 7.62], [4.03, 7.73, 3.54], [10.61, 2.26, 6.44], [3.5, 10.3, 10.0], [9.63, 10.63, 9.88], [5.4, 1.84, 1.29], [8.39, 4.7, 4.2], [7.59, 3.48, 1.7], [10.65, 8.5, 0.52], [1.29, 0.45, 2.97], [9.84, 10.89, 1.5], [8.22, 3.59, 6.91], [7.93, 5.85, 1.02], [6.79, 8.02, 2.48], [7.36, 1.18, 5.89], [4.16, 3.62, 6.55]], "Si": [[7.35, 4.46, 0.38], [6.53, 0.66, 1.13], [9.06, 0.4, 2.93], [0.51, 2.76, 7.78], [7.69, 2.08, 7.13], [5.22, 1.3, 8.31], [3.21, 2.31, 6.55], [4.15, 5.21, 6.59], [10.46, 10.05, 0.23], [1.13, 4.5, 3.22], [6.7, 8.66, 6.1], [1.3, 9.81, 6.59]]}}, "density": {"method": "The volume that VASP's r²SCAN+rVV10 gave after the learned potential's quench.", "known_error": "It was 4% from the measured density (root mean square) in 45 oxide glasses and dense films.", "g_per_cm3": 7.19}, "thermal_conductivity": {"method": "Calculated by the harmonic theory of Allen and Feldman, in r²SCAN+rVV10 without spin, by our plane-wave PAW DFT code. That relaxed the cell's atoms again at its volume, to 0.003 eV/Å, and found its force constants by perturbation theory, at 500 eV and Γ. They were interpolated to 4×4×4 wavevectors, with the long-ranged forces of the Born charges. A mode's diffusivity sums its couplings to the others by the heat flux, and we gave that sum's delta function a Gaussian's standard deviation of 1.2 meV, which is four spacings of the lower half of the modes. The modes have Bose–Einstein statistics, and the structure is frozen at every temperature. Anharmonicity, the long free paths of sound waves, any electrons' heat and a film's interfaces are left out.", "known_error": "It usually reads low, and it failed its check on films. For about 55 bulk oxide glasses at room temperature, it gave a median 0.8 of the measured value, and 0.65 to 1.1 for eight in ten. About a quarter of those were measured as diffusivities, which we multiplied by our own heat capacities. For 19 oxide and nitride films the median was 0.8 too, but that range was 0.5 to 1.6, and it predicted the changes between one laboratory's films no better than assuming none. In–Zn and In–Ga–Zn oxides read 0.45 to 0.75, and no oxide of Hf or Zr could be checked. Other temperatures are nearly unchecked, and the cold values can be much lower still, as Si₃N₄'s was at 100 K.", "at_300_k_w_per_m_k": 0.667, "along_x_y_and_z_at_300_k_w_per_m_k": [0.671, 0.692, 0.638], "by_temperature_w_per_m_k": {"100 K": 0.346, "150 K": 0.463, "200 K": 0.551, "250 K": 0.617, "300 K": 0.667, "400 K": 0.734, "500 K": 0.775, "600 K": 0.8}}, "dielectric_response": {"method": "Perturbation theory in r²SCAN+rVV10 by our DFT code, on a shifted 2×2×2 mesh, with the ions' part from the harmonic modes at Γ. One soft mode can dominate that part in a cell.", "known_error": "These weren't themselves checked against measurements. In 356 oxide cells both constants were a median 2% above those of a method in VASP, whose static constant erred by about 25% against measured oxides. That one was 1.6 to 1.8 times too high for five of nine films with much La or Zr, and only 0.4 to 0.6 of the four highest measured constants, those of Nb₂O₅, SrTa₂O₆, LaLuO₃ and a bismuth borate.", "electronic_dielectric_constant": 4.08, "static_dielectric_constant": 14.7, "mean_born_charges_e": {"Hf": 4.75, "N": -2.73, "O": -2.3, "Si": 3.46}}, "run_times": ["r²SCAN+rVV10 relaxation, perturbation theory with a field and Allen–Feldman sums in our DFT code (101 atoms): 763 s on 16 vCPUs (AMD EPYC)."]}